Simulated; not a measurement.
{"formula": "Tl3U2NpSe6", "space_group": "C2/m", "property": "magnetic ground state among collinear orders", "method": {"name": "r²SCAN+rVV10", "program": "dft", "known_error": "On compounds of Ce, Yb and the actinides in our tests, it told rightly whether a magnet has a net moment or is an antiferromagnet in 29 of 41, and gave moments to 30 of 43 that have no magnetic order."}, "notes": ["The moments are spins alone, and a site's is that within a sphere whose radius is about 0.4 of its atom's shortest bond.", "A label such as Se1 counts that element's sites, in the structure's order.", "The values with spin–orbit coupling rest on a further run, with no atom moved and the spins started along c. All the others leave it out. A small change in an actinide's spin doesn't show that the coupling matters little.", "A partly filled 5f shell has several states in r²SCAN, and a calculation can end in one that is up to 0.1 eV per atom above the lowest, with another gap and another ranking of the magnetic orders.", "The moments on uranium and neptunium are the spins alone, without the orbital moment, which opposes the spin and is usually as large or larger. The real moments on uranium and neptunium, and their order, may be quite different, or they may vanish.", "r²SCAN puts the filled 5f levels of uranium and neptunium too high and the empty ones too low, so the real gap may be much wider than r²SCAN's.", "The ground state's two gaps alone don't show whether spin–orbit coupling has inverted the bands.", "With spin–orbit coupling a gap in r²SCAN+rVV10 is usually too narrow, unless the bands are inverted, so it needn't be nearer the real one than the gap without."], "caution": "Some of these results are doubtful; see the notes after them.", "structure": {"cell": {"a": 7.342, "b": 12.738, "c": 8.088, "beta": 107.65}, "sites": [["Tl", "2a", 0, 0, 0], ["Tl", "4g", 0, 0.3337, 0], ["U", "4h", 0, 0.1667, 0.5], ["Np", "2d", 0, 0.5, 0.5], ["Se", "4i", 0.2362, 0, 0.7118], ["Se", "8j", 0.2374, 0.3331, 0.7114]], "relaxed_in": "r²SCAN+rVV10", "starting_structure": "a calculated one from the Alexandria database"}, "values": {"magnetic_order": "ferromagnetic", "kind_of_order_is_decided_in_this_method": false, "net_moment_μB_per_formula_unit": 10.0, "magnetisation_T": 0.32, "site_moments_μB": {"U": 2.62, "Np": 3.77, "Se1": -0.04, "Se2": -0.04}, "with_spin_orbit": {"sizes_of_spin_moments_μB": {"U": 2.48, "Np": 3.63}, "net_spin_moment_μB_per_formula_unit": 9.64}, "without_it_on_the_same_k_points": {"sizes_of_spin_moments_μB": {"U": 2.62, "Np": 3.77}, "net_spin_moment_μB_per_formula_unit": 10.0}, "list_of_orders_from_another_structure_or_filling": [{"order": "spins opposed in half of the U–U pairs at 4.23 Å, half of the Np–U pairs at 4.23 Å and half of the U–U pairs at 8.10 Å", "energy_meV_per_magnetic_atom": -51}, {"order": "spins opposed in none of the U–U pairs at 4.23 Å, all of the Np–U pairs at 4.23 Å and all of the U–U pairs at 8.10 Å", "energy_meV_per_magnetic_atom": -47}, {"order": "Np opposed to U (spins opposed in none of the U–U pairs at 4.23 Å, all of the Np–U pairs at 4.23 Å and none of the U–U pairs at 8.10 Å)", "energy_meV_per_magnetic_atom": -47}, {"order": "spins opposed in all of the U–U pairs at 4.23 Å, 1/3 of the Np–U pairs at 4.23 Å and none of the U–U pairs at 8.10 Å", "energy_meV_per_magnetic_atom": -45}, {"order": "parallel spins", "energy_meV_per_magnetic_atom": 0}]}, "ground_state": {"method": "r²SCAN+rVV10", "program": "dft", "energy_above_hull_meV_per_atom": 5}, "notes_on_the_results": {"notes": ["By their coarse meshes of k-points, the list's energies can be several meV off.", "The magnetic order is undecided, since an order that lay near or below parallel spins in rougher runs has no final run on this structure. The values are for the lowest that has one.", "This is the lowest state found from 13 collinear starts. The list's distances and energies, per U or Np atom, are from rougher runs with fewer k-points, on the structure to which parallel spins first relaxed. With the two compared states relaxed and with the full k-points, the best other state lies 16.3 meV per U or Np atom higher. The gap depends on the magnetic order: on the k-points of the final runs in r²SCAN+rVV10, an order with opposed spins at +16.3 meV per U or Np atom has a gap about 0.4 eV wider than the given order's. The list leaves out further states, from −45 up.", "Parallel spins gain 78 meV per U or Np atom by a distortion that changes the crystal's symmetry, to which an opposed order led. Much of that gain may come from another filling of the f orbitals, and not from the atoms' moves.", "Another order, which lay 34 meV per U or Np atom below parallel spins in the rougher runs, has no final run on this state's structure. So their lead may be smaller.", "The list is from before parallel spins gained 78 meV per U or Np atom, so its differences hold much of that gain, and aren't couplings of the spins."]}}